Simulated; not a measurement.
{"formula": "(NH4)2NaAlF6", "space_group": "Fm-3m", "property": "refractive index and optical absorption", "method": {"name": "r²SCAN by independent particles, moved to HSE06's gap, without excitons, local fields, phonons or spin–orbit coupling", "program": "dft", "known_error": "In our tests on 54 crystals with direct gaps over 1.2 eV, it missed the refractive index measured below the gap by 3% on average, while Abbe numbers were about a quarter too high, and absorption near the edge was often only half the measured."}, "notes": ["The onsets rest on HSE06's gap, which is too narrow in such halides, and leave out excitons, which lower a real edge and so take back part of that error. In our tests on five, that gap lay from 1.5 eV under the measured edge of absorption to 0.3 above it.", "The remaining notes are on the crystal's structure and ground state.", "The gap in r²SCAN is typically 20 to 30% too narrow, by our tests."], "structure": {"cell": {"a": 8.364}, "sites": [["Na", "4a", 0, 0, 0], ["Al", "4b", 0.5, 0.5, 0.5], ["N", "8c", 0.25, 0.25, 0.25], ["H", "32f", 0.3204, 0.3204, 0.3204], ["F", "24e", 0.2832, 0, 0]], "relaxed_in": "r²SCAN", "starting_structure": "a measured one from the Crystallography Open Database"}, "values": {"refractive_index_at_long_wavelengths": 1.4, "electronic_permittivity": 1.97, "refractive_index_at_589_nm": 1.41, "abbe_number": 120, "onset_of_direct_absorption_at_1_per_μm_eV": 9.41, "onset_above_band_gap_eV": 0.34, "onset_of_direct_absorption_at_10_per_μm_eV": 9.77, "direct_absorption_at_589_nm_per_μm": 0, "efficiency_of_an_ideal_solar_cell_0.5_μm_thick_by_direct_absorption_percent": 0.0}, "ground_state": {"method": "r²SCAN", "program": "dft", "energy_above_hull_meV_per_atom": 0, "magnetic_order": "none"}, "notes_on_the_results": {"notes": ["Every transition is moved up by 1.44 eV, which makes the least direct gap 9.07 eV, as in HSE06. That is also its band gap.", "The transition across r²SCAN's least direct gap, at Γ, is forbidden or nearly so: its Kane energy 2|p|²/m is under 0.01 eV. The first transition at that point whose mean Kane energy is 1 eV or more lies 0.35 eV higher.", "Direct absorption that is under 1 per μm, but can still matter in a thick piece, begins at the least direct gap of 9.07 eV.", "Up to 16 eV, the mean ε₂, smoothed, has peaks of 1.5 at 13.1 eV and 2.1 at 15.3 eV."]}, "run_times": {"this_property": ["HSE06 single point (18 atoms, 4×4×4 k-mesh): 9 s on 16 vCPUs (AMD EPYC).", "r²SCAN single point with independent-particle optics, 2 runs (18 atoms, 5×5×5 k-mesh): 7 s (1 k-point for the optics, 34 empty bands) and 39 s (47 empty bands) on 4 vCPUs (AMD EPYC).", "Together these used 5.5 vCPU-minutes."]}}